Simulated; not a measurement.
{"formula": "C22H18Br4O4", "space_group": "C2/m", "property": "refractive index and optical absorption", "method": {"name": "r²SCAN+rVV10 by independent particles, moved to HSE06's gap, without excitons, local fields, phonons or spin–orbit coupling", "program": "dft", "known_error": "In our tests on three crystals of molecules or rare-gas atoms the refractive index was 6 to 9% too high, partly because their relaxed cells are denser than the measured ones."}, "notes": ["Local fields, which are strong in a molecule or a molecular ion, would lower the index most along its bonds, and can halve the birefringence, though they hardly changed a carbonate's.", "The onsets rest on HSE06's gap, which is too narrow in such crystals, and leave out excitons, which lower a real edge and so take back much of that error, or reverse it. In our two tests, that gap lay 0.3 and 0.4 eV above the measured edge of absorption.", "Coordinates of k are in the reciprocal axes of the conventional cell."], "caution": "The crystal's structure or ground state is in some doubt; see the notes after the results.", "structure": {"cell": {"a": 19.473, "b": 6.254, "c": 9.008, "beta": 108.95}, "sites": [["C", "4i", 0.0254, 0, 0.3689], ["C", "4i", 0.0472, 0, 0.6569], ["C", "4i", 0.0784, 0, 0.5286], ["C", "4i", 0.2845, 0, 0.1387], ["C", "4i", 0.3104, 0, 0.4295], ["C", "4i", 0.3277, 0, 0.719], ["C", "4i", 0.3372, 0, 0.3018], ["C", "4i", 0.3576, 0, 0.5855], ["C", "4i", 0.4111, 0, 0.3317], ["C", "4i", 0.4315, 0, 0.6095], ["C", "4i", 0.461, 0, 0.4856], ["H", "4i", 0.2177, 0, 0.4764], ["H", "4i", 0.3126, 0, 0.0519], ["H", "4i", 0.3718, 0, 0.8308], ["H", "4i", 0.4304, 0, 0.2317], ["H", "4i", 0.4671, 0, 0.7301], ["H", "8j", 0.2059, 0.3588, 0.2849], ["H", "8j", 0.2507, 0.3594, 0.8809], ["O", "4i", 0.1445, 0, 0.5552], ["O", "4i", 0.2381, 0, 0.3903], ["Br", "4i", 0.0639, 0, 0.2037], ["Br", "4i", 0.1161, 0, 0.8592]], "relaxed_in": "r²SCAN+rVV10", "starting_structure": "a measured one from the Crystallography Open Database"}, "values": {"refractive_index_at_long_wavelengths": 2.51, "electronic_permittivity": 6.53, "refractive_index_at_589_nm": 2.33, "refractive_index_at_589_nm_by_polarisation": {"along b": 1.12, "at 9° from c": 2.03, "nearly perpendicular to the bc plane": 3.84}, "birefringence_at_long_wavelengths": 1.141, "birefringence_at_589_nm": 2.72, "abbe_number": null, "onset_of_direct_absorption_at_1_per_μm_eV": 0.73, "onset_above_band_gap_eV": 0.0, "onset_of_direct_absorption_at_10_per_μm_eV": 0.73, "direct_absorption_at_589_nm_per_μm": 9.1, "efficiency_of_an_ideal_solar_cell_0.5_μm_thick_by_direct_absorption_percent": 21.0}, "ground_state": {"method": "r²SCAN+rVV10", "program": "dft", "energy_above_hull_meV_per_atom": 230, "magnetic_order": "none"}, "notes_on_the_results": {"notes": ["Every transition is moved up by 0.33 eV, which makes the least direct gap 0.73 eV, as in HSE06. That is also its band gap, to within 0.02 eV.", "The transition across r²SCAN+rVV10's least direct gap, at the zone-boundary point k = (0.5, 0.5, 0), is weak: its Kane energy 2|p|²/m is 0.52 eV, as a mean over polarisations. The first transition at that point whose mean Kane energy is 1 eV or more lies 2.75 eV higher. But absorption is strong just above that gap, so the transition across the least direct gap doesn't describe the edge.", "Some polarisation reaches 1 per μm at 0.73 eV, and each has done so by 3.48 eV. But they don't all reach it at once until 3.66 eV.", "Up to 8 eV, the mean ε₂, smoothed by 0.1 eV, has 8 peaks, of which the lowest in energy and the most prominent are 10 at 0.8 eV, 4.1 at 2.2 eV, 2.7 at 3.9 eV and 3.7 at 4.8 eV.", "Light of 589 nm lies above the direct gap, so the index there is the real part of a complex one, which we haven't tested and which can change fast with the wavelength. The mean index doesn't rise from 656 nm to 486, where it is 2.06 and 1.34, so it has no Abbe number.", "The mean indices, the absorption, its onsets and the efficiency are from n and k averaged over the three principal polarisations, whose permittivities are the eigenvalues of the complex tensor. The electronic permittivity is the mean of those eigenvalues in the static limit, and so needn't be the mean index squared. At 589 nm the three polarisations have indices of 1.12, 2.03 and 3.84, and coefficients 4πk/λ of 0.14, 0.43 and 27 per μm. The onsets that are given for single polarisations are for linear ones, which needn't be these. Where the polarisations differ much, a real film or powder can be far from their mean, depending on its grains' size and orientation.", "Sunlight (AM1.5G) offers 59.4 mA/cm² above the band gap of 0.72 eV, of which a film 500 nm thick on a mirror, with no reflection at its front, absorbs 51.5. With only the radiative loss of a perfect absorber with that gap, a film's efficiency would be 21.0%.", "The remaining notes are on the crystal's structure and ground state.", "In r²SCAN+rVV10, a gap as narrow as this crystal's is often half the real one, or less."]}, "run_times": {"this_property": ["HSE06 single point with band energies (48 atoms, 36 k-points, bands at 5 k-points): 27 s on 32 vCPUs (AMD EPYC).", "r²SCAN+rVV10 single point with independent-particle optics (48 atoms, 64 k-points, 32-point k-mesh for the optics, 201 bands, k·p interpolation between the k-points): 40 s on 16 vCPUs (AMD EPYC).", "r²SCAN+rVV10 single point with independent-particle optics (48 atoms, 64 k-points, 1 k-point for the optics, 54 empty bands): 34 s on 16 vCPUs (AMD EPYC).", "Together these used 34 vCPU-minutes."]}}